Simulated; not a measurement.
{"formula": "Nb4MoS10", "space_group": "R3m", "property": "band gap", "method": {"name": "HSE06, without phonons or spin–orbit coupling", "program": "dft", "known_error": "In our tests HSE06 left no gap in two magnets that are measured to have one of about 1 eV or more."}, "notes": ["The calculation keeps the crystal's symmetry, so it could miss a gap that needs orbitals or charges to order, or atoms to pair.", "Spin–orbit coupling, which is left out, can open a gap in a partly filled 4d or 5d shell.", "An atomic sphere holds only a third to three quarters of a 4d or 5d ion's spin.", "The remaining notes are on the crystal's structure and ground state.", "r²SCAN+rVV10 can give a metal moments that are too large, or that the real one lacks, and can choose the wrong order."], "caution": "Some of these results are doubtful; see the notes after them.", "structure": {"cell": {"a": 3.31, "c": 91.705}, "sites": [["Nb", "3a", 0, 0, 0], ["Nb", "3a", 0, 0, 0.2009], ["Nb", "3a", 0, 0, 0.4003], ["Nb", "3a", 0, 0, 0.8006], ["Mo", "3a", 0, 0, 0.6004], ["S", "3a", 0, 0, 0.1168], ["S", "3a", 0, 0, 0.1511], ["S", "3a", 0, 0, 0.3162], ["S", "3a", 0, 0, 0.3504], ["S", "3a", 0, 0, 0.5172], ["S", "3a", 0, 0, 0.5514], ["S", "3a", 0, 0, 0.7165], ["S", "3a", 0, 0, 0.7507], ["S", "3a", 0, 0, 0.9172], ["S", "3a", 0, 0, 0.9502]], "relaxed_in": "r²SCAN+rVV10", "starting_structure": "a calculated one, made by putting other elements into a structure from the Materials Project or the Crystallography Open Database and relaxing it with the learned potential PET-OMat"}, "values": {"band_gap_eV": 0.0, "sizes_of_the_largest_moments_within_atomic_spheres_μB": {"Nb": 0.52}}, "ground_state": {"method": "r²SCAN+rVV10", "program": "dft", "energy_above_hull_meV_per_atom": 15, "band_gap_eV": 0.0, "magnetic_order": "ferromagnetic", "kind_of_order_is_decided_in_this_method": false}, "notes_on_the_results": {"notes": ["It isn't counted as a half-metal in HSE06: the minority spin has a gap of 0.11 eV, but the Fermi level lies at or beyond its upper edge.", "HSE06's run for the gap ends with other moments than the ground state's: the net moment per formula unit goes from 3.28 to 3.85 μB.", "The remaining notes are on the crystal's structure and ground state.", "The crystal's relaxation moved far from the starting structure.", "The magnetic order is undecided, since the lowest states are too close to rank with confidence."]}, "run_times": {"this_property": ["HSE06 single point with band energies (15 atoms, 64 k-points, bands at 6 k-points, spin-polarised): 6.9 min on 16 vCPUs (AMD EPYC).", "PBEsol+U single point, 6 runs (15 atoms, 25 k-points, spin-polarised): 10 to 21 s each on 4 vCPUs (AMD EPYC), summing to 1.7 min.", "PBEsol+U search for the lowest filling of the orbitals (15 atoms, 25 k-points, spin-polarised, light settings): 6.6 min on 4 vCPUs (AMD EPYC).", "HSE06 single point with band energies (15 atoms, 64 k-points, bands at 6 k-points, spin-polarised): 70 s on 32 vCPUs (AMD EPYC).", "Together these used 3.0 vCPU-hours."]}}